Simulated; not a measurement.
{"formula": "CaBi(BO3)2", "space_group": "R-3", "property": "phonon spectrum", "method": {"name": "harmonic phonons by finite displacements in r²SCAN", "program": "The DFT code for the forces and phonopy 4.13 for the interpolation, with our own scripts for the force constants and sums", "known_error": "In our tests of r²SCAN on magnetic insulators, mostly with a U, the highest optical frequency at Γ, without any longitudinal shift, was typically 1% from the measured one and at worst 35% (17 crystals), and the entropy, which lacks the spins' part, up to 22% too low (4)."}, "notes": ["The force constants are from frozen waves at 4 distinct wavevectors, on a superlattice that is at least 10 Å across.", "The sums over the modes are given whether or not the crystal survives to each temperature, and leave out anharmonicity, thermal expansion and the spins' part.", "An instability between the calculated wavevectors could be missed, as could a weak one to a uniform strain.", "The Debye temperature is that of a Debye spectrum with the same mean frequency, and can lie far from the usual one, which rests on the sound waves.", "The dispersion's lines are in the reciprocal axes of the conventional cell, and run from Γ up to the wave that doubles the primitive cell. A point with * is interpolated, which is least sure for the lowest branches, and can make a real mode imaginary. Without the LO–TO splitting, its longitudinal modes may be too low at ζ = 0, and any interpolated point is less sure.", "Wavevectors q are in the reciprocal axes of the conventional cell.", "The vibrations are calculated without spin–orbit coupling, which can shift them with such heavy atoms.", "The remaining notes are on the crystal's structure and ground state.", "r²SCAN can choose the wrong magnetic order, or give one to a crystal that really has none."], "caution": "Some of these results are doubtful; see the notes after them.", "values": {"has_imaginary_modes": false, "highest_frequency_cm-1": 1253, "optical_frequencies_at_gamma_cm-1": [108, 108, 129, 182, 182, 192, 192, 226, 237, 285, 285, 295, 335, 335, 383, 564, 564, 598, 598, 706, 726, 908, 912, 1201, 1201, 1206, 1206], "frequencies_at_zone_boundary_cm-1": {"q = (0, 1/2, 1)": [53, 79, 85, 136, 138, 168, 176, 179, 187, 217, 223, 249, 293, 300, 300, 311, 324, 350, 562, 575, 587, 598, 717, 717, 911, 921, 1205, 1222, 1234, 1253], "q = (0, 0, 3/2)": [66, 66, 102, 134, 134, 166, 166, 177, 192, 209, 209, 244, 275, 275, 328, 328, 332, 350, 564, 564, 598, 598, 723, 726, 908, 913, 1196, 1196, 1212, 1212], "q = (1/2, 0, 1/2)": [79, 90, 116, 120, 135, 159, 190, 192, 200, 208, 210, 234, 272, 295, 303, 314, 332, 345, 564, 582, 587, 590, 714, 718, 911, 920, 1206, 1227, 1241, 1251]}, "dispersion_cm-1": {"(ζ, 0, 0)": {"ζ = 0": [0, 0, 0, 108, 108, 129, 182, 182, 192, 192, 226, 237, 285, 285, 295, 335, 335, 383, 564, 564, 598, 598, 706, 726, 908, 912, 1201, 1201, 1206, 1206], "ζ = 3/4*": [66, 69, 87, 129, 145, 159, 174, 182, 196, 199, 219, 239, 287, 294, 304, 318, 331, 355, 563, 574, 589, 596, 716, 724, 911, 916, 1203, 1214, 1220, 1233], "ζ = 3/2": [53, 79, 85, 136, 138, 168, 176, 179, 187, 217, 223, 249, 293, 300, 300, 311, 324, 350, 562, 575, 587, 598, 717, 717, 911, 921, 1205, 1222, 1234, 1253]}, "(ζ, ζ, 0)": {"ζ = 0": [0, 0, 0, 108, 108, 129, 182, 182, 192, 192, 226, 237, 285, 285, 295, 335, 335, 383, 564, 564, 598, 598, 706, 726, 908, 912, 1201, 1201, 1206, 1206], "ζ = 1/3*": [75, 96, 99, 124, 138, 171, 178, 181, 210, 213, 227, 230, 280, 292, 302, 307, 338, 343, 549, 575, 589, 604, 716, 717, 917, 917, 1217, 1223, 1241, 1252], "ζ = 1/2": [53, 79, 85, 136, 138, 168, 176, 179, 187, 217, 223, 249, 293, 300, 300, 311, 324, 350, 562, 575, 587, 598, 717, 717, 911, 921, 1205, 1222, 1234, 1253]}, "(0, 0, ζ)": {"ζ = 0": [0, 0, 0, 108, 108, 129, 182, 182, 192, 192, 226, 237, 285, 285, 295, 335, 335, 383, 564, 564, 598, 598, 706, 726, 908, 912, 1201, 1201, 1206, 1206], "ζ = 3/4*": [44, 44, 70, 124, 124, 153, 173, 173, 200, 200, 207, 245, 282, 282, 309, 331, 331, 371, 564, 564, 598, 598, 713, 728, 908, 913, 1198, 1198, 1210, 1210], "ζ = 3/2": [66, 66, 102, 134, 134, 166, 166, 177, 192, 209, 209, 244, 275, 275, 328, 328, 332, 350, 564, 564, 598, 598, 723, 726, 908, 913, 1196, 1196, 1212, 1212]}}, "density_of_states": {"bin_width_cm-1": 100, "percent_of_modes": [9, 20, 18, 13, 0, 12, 1, 7, 0, 7, 0, 0, 13]}, "mean_frequency_cm-1": 475, "mean_frequency_by_element_cm-1": {"Ca": 214, "Bi": 116, "B": 862, "O": 449}, "debye_temperature_of_the_mean_frequency_K": 911, "widest_gap_cm-1": 275, "branch_groups": [{"branches": 12, "range_cm-1": [0, 249], "kinetic_energy_percent": {"O": 52, "Bi": 24, "Ca": 19}}, {"branches": 6, "range_cm-1": [272, 383], "kinetic_energy_percent": {"O": 76, "Ca": 11, "B": 10}}, {"branches": 4, "range_cm-1": [549, 609], "kinetic_energy_percent": {"O": 91}}, {"branches": 2, "range_cm-1": [706, 728], "kinetic_energy_percent": {"B": 74, "O": 26}}, {"branches": 2, "range_cm-1": [908, 921], "kinetic_energy_percent": {"O": 99}}, {"branches": 4, "range_cm-1": [1196, 1253], "kinetic_energy_percent": {"B": 74, "O": 26}}], "zero_point_energy_meV_per_atom": 88.3, "vibrational_free_energy_meV_per_atom": {"50 K": 88, "100 K": 86, "200 K": 77, "298 K": 62, "600 K": -19, "1000 K": -177}, "vibrational_entropy_J_per_K_mol_atoms": {"50 K": 1.3, "100 K": 5.0, "200 K": 12.4, "298 K": 18.4, "600 K": 31.9, "1000 K": 43.5}, "isochoric_heat_capacity_J_per_K_mol_atoms": {"50 K": 3.0, "100 K": 7.8, "200 K": 13.5, "298 K": 16.8, "600 K": 21.6, "1000 K": 23.5}, "isochoric_specific_heat_at_298_K_J_per_g_K": 0.458, "mean_on_site_force_constant_N_per_m": {"Ca": 121, "Bi": 240, "B": 572, "O": 281}, "rms_displacement_along_one_axis_at_298_K_Å": {"Ca": 0.083, "Bi": 0.071, "B": 0.081, "O": 0.1}, "rms_displacement_along_one_axis_at_0_K_Å": {"Ca": 0.048, "Bi": 0.03, "B": 0.054, "O": 0.062}, "rms_displacement_by_axis_at_298_K_Å": {"Ca": {"c": 0.08, "perpendicular to c": 0.084}, "Bi": {"c": 0.076, "perpendicular to c": 0.068}, "B": {"c": 0.09, "perpendicular to c": 0.075}, "O": {"c": 0.118, "perpendicular to c": 0.09}}}, "structure": {"cell": {"a": 5.021, "c": 16.737}, "sites": [["Ca", "3a", 0, 0, 0], ["Bi", "3b", 0, 0, 0.5], ["B", "6c", 0, 0, 0.2445], ["O", "18f", 0.0023, 0.2752, 0.246]], "relaxed_in": "r²SCAN", "starting_structure": "a calculated one from the Alexandria database"}, "ground_state": {"method": "r²SCAN", "program": "dft", "energy_above_hull_meV_per_atom": 45, "magnetic_order": "ferromagnetic", "kind_of_order_is_decided_in_this_method": false}, "notes_on_the_results": {"notes": ["With so small a gap the electrons are smeared by 0.15 eV, as a metal's are, which can put some of them across it.", "The band gap in r²SCAN is too small for Born charges, so the LO–TO splitting is left out near Γ, and the top of each band of modes may be too low. So may the highest frequency, and any gap between the bands may be too wide or not be real.", "The zone's boundary is listed only where a wave doubles the cell. The softest mode there has 66% of its kinetic energy on Bi, 16% on Ca and 16% on O. Ca moves furthest.", "The forces are those of its calculated ferromagnetic order at 0 K.", "The remaining notes are on the crystal's structure and ground state.", "The magnetic order is undecided, since a rougher run with opposed spins, which are slight within the atomic spheres, ended near or below parallel spins and wasn't followed up.", "In r²SCAN, a gap as narrow as this crystal's is often half the real one, or less.", "By the formula's charges, its Bi has a partly filled s shell, so in the real crystal those ions may split into two valences, and have no moments. In our tests the lowest forms of BaBiO₃, SrBiO₃ and BiO₂ had two Bi sites and no moments."]}, "run_times": {"this_property": ["r²SCAN single point, 51 runs (spin-polarised): from 13 s (10 atoms, 648 k-points) to 2.6 min (20 atoms, 324 k-points) on 16 vCPUs, summing to 45 min.", "phonopy, phonon spectrum and thermal properties from given force constants (10 atoms): 2 s on 4 vCPUs (AMD EPYC).", "phonopy, phonon density of states from given force constants (10 atoms): 2 s on 4 vCPUs (AMD EPYC).", "phonopy, phonon dispersion from given force constants (10 atoms): 2 s on 4 vCPUs (AMD EPYC).", "Together these used 12 vCPU-hours."]}}